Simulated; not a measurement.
{"formula": "MgInBi", "space_group": "Pnma", "property": "band gap", "method": {"name": "HSE06, without phonons or spin–orbit coupling, but for the values that name the coupling", "program": "dft", "known_error": "In our tests HSE06 closed several narrow gaps, of up to 0.3 eV, and an optical one of 0.75 eV. A zero can also be false where the real crystal has a lower symmetry."}, "structure": {"cell": {"a": 8.158, "b": 4.921, "c": 8.38}, "sites": [["Mg", "4c", 0.1252, 0.25, 0.0688], ["In", "4c", 0.0084, 0.25, 0.6943], ["Bi", "4c", 0.2504, 0.25, 0.403]], "relaxed_in": "r²SCAN+rVV10", "starting_structure": "a calculated one from the Alexandria database"}, "values": {"band_gap_eV": 0.0, "band_gap_with_spin_orbit_eV": 0.0}, "ground_state": {"method": "r²SCAN+rVV10", "program": "dft", "energy_above_hull_meV_per_atom": 59, "band_gap_eV": 0.0, "band_gap_with_spin_orbit_eV": 0.0, "magnetic_order": "none"}, "notes_on_the_results": {"notes": ["When HSE06 is made self-consistent with spin–orbit coupling, there is still no gap."]}, "run_times": {"this_property": ["HSE06 single point with band energies (12 atoms, 54 k-points, bands at 10 k-points): 35 s on 16 vCPUs (AMD EPYC).", "r²SCAN+SOC single point with band energies (12 atoms, 90 k-points, with a search for the band edges over many further k-points): 16 s on 16 vCPUs (AMD EPYC).", "HSE06+SOC single point with band energies (12 atoms, 54 k-points, bands at 3 k-points): 3.2 min on 32 vCPUs (AMD EPYC).", "r²SCAN single point, 2 runs (12 atoms): 8 s (24 k-points) and 28 s (240 k-points) on 4 vCPUs (AMD EPYC).", "r²SCAN single point with band energies (12 atoms, 128 k-points, bands at 137 k-points): 17 s on 16 vCPUs (AMD EPYC).", "Together these used 2.0 vCPU-hours."]}}